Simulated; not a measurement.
{"formula": "CaAgF5", "space_group": "P-1", "property": "magnetic ordering temperature, exchange couplings and magnons", "method": {"name": "r²SCAN fit to collinear orders' energies, with a classical Monte Carlo", "program": "The DFT code and UppASD 6.0.2", "known_error": "Our tests had too few crystals with such spins to give its error."}, "notes": ["These values belong to the calculated collinear order, which may well not be the real one, and another order would have others.", "The couplings are from the energies of collinear orders, with the relaxed crystal held. 14 runs were made, in cells of up to 28 atoms. The k-meshes have 45 to 60 points.", "The magnons are from linear spin-wave theory without anisotropy.", "The Curie–Weiss temperature is much rougher than an ordering temperature, and can have the wrong sign where couplings compete.", "A coupling's neighbours are the number of such pairs that an atom of its first site has, on average.", "With the same couplings, quantum spins S would have mean-field and Curie–Weiss temperatures (S + 1)/S times as large as these classical ones.", "An element's sites are numbered as they come in the structure.", "The remaining notes are on the crystal's structure and ground state.", "r²SCAN can choose the wrong magnetic order, or give one to a crystal that really has none."], "caution": "Some of these results are doubtful; see the notes after them.", "values": {"neel_temperature_K": 16, "mean_field_temperature_K": 34, "curie_weiss_temperature_K": -32, "model_keeps_the_order": true, "magnon_bandwidth_meV": 9.0, "fastest_magnon_speed_km_per_s": 7.9, "slowest_magnon_speed_km_per_s": 1.6, "mean_spins_with_what_they_induce_μB": {"Ag1": 2.0}, "chief_couplings": [{"pair": "Ag1–Ag1", "distance_Å": 5.64, "neighbours": 2, "spins": "opposed", "J_meV": -0.03}, {"pair": "Ag1–Ag1", "distance_Å": 5.81, "neighbours": 2, "spins": "parallel", "J_meV": 0.02}, {"pair": "Ag1–Ag1", "distance_Å": 6.56, "neighbours": 2, "spins": "opposed", "J_meV": -3.66}, {"pair": "Ag1–Ag1", "distance_Å": 7.97, "neighbours": 2, "spins": "opposed", "J_meV": 0.0}, {"pair": "Ag1–Ag1", "distance_Å": 8.29, "neighbours": 2, "spins": "opposed", "J_meV": -0.6}, {"pair": "Ag1–Ag1", "distance_Å": 8.29, "neighbours": 2, "spins": "parallel", "J_meV": 0.0}, {"pair": "Ag1–Ag1", "distance_Å": 9.28, "neighbours": 2, "spins": "parallel", "J_meV": 0.08}]}, "structure": {"cell": {"a": 5.639, "b": 5.812, "c": 7.967, "alpha": 107.95, "beta": 95.84, "gamma": 110.07}, "sites": [["Ag", "1a", 0, 0, 0], ["Ag", "1g", 0, 0.5, 0.5], ["Ca", "2i", 0.4634, 0.228, 0.7636], ["F", "2i", 0.1171, 0.8868, 0.7627], ["F", "2i", 0.2172, 0.3749, 0.6156], ["F", "2i", 0.2545, 0.8933, 0.1275], ["F", "2i", 0.3062, 0.3511, 0.038], ["F", "2i", 0.3083, 0.761, 0.4704]], "relaxed_in": "r²SCAN", "starting_structure": "a calculated one from the Materials Project"}, "ground_state": {"method": "r²SCAN", "program": "dft", "energy_above_hull_meV_per_atom": 77, "magnetic_order": "antiferromagnetic", "kind_of_order_is_decided_in_this_method": false}, "notes_on_the_results": {"notes": ["They are fitted to E = −Σ J e·e over pairs of unit vectors, so a positive J favours parallel spins. There are 7 couplings, out to 9.3 Å, which take in those of longer bonds. They have as many terms as there are energies, so nothing tests the fit. Divalent silver is like divalent copper, for which KCuF₃ came out over four times too warm, and it has hardly been tested here.", "All of one atom's couplings add up to: Ag1 +8.78 meV. In such a sum each counts as positive where it favours this order. In the model, parallel spins lie 8.6 meV per spin above this order, with the structure held.", "In the model this order is stable against every small turn, so no spiral, canting or other order lies lower.", "The remaining notes are on the crystal's structure and ground state.", "Started from a learned potential's guess instead, DFT relaxes the crystal into another form, with space group P-1 and 13.68 Å³ per atom, which is 22 meV per atom lower, and which the energy above the hull doesn't count.", "Another structure of this formula, one from the Materials Project in space group P-1 too but 13% smaller in volume, lies 13 meV per atom below the crystal.", "Without a U, the gap in r²SCAN of a compound with moments on an open d shell can be several times too narrow."]}, "run_times": {"this_property": ["r²SCAN single point, 14 runs (28 atoms, spin-polarised): from 17 s (48 k-points) to 31 s (60 k-points) on 16 vCPUs (AMD EPYC), summing to 5.7 min.", "UppASD, classical Heisenberg Monte Carlo temperature scan with the model's ground state and spin waves (2 spins and 14 couplings per cell, supercells of some thousands of spins): 13 s on 16 vCPUs (Intel Xeon).", "Together these used 95 vCPU-minutes."]}}